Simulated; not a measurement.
{"formula": "ScMg3Zn8", "space_group": "P3m1", "property": "relaxed structure and formation energy", "method": {"name": "r²SCAN", "program": "dft", "known_error": "On alloys and other crystals with few anions or none in our tests, it missed measured formation enthalpies by 0.05 eV per atom and volumes by 1.5% on average. Its competing phases and elements may have used any of our builds. Put on one zero, their energies agreed within 0.13 meV per atom in nine of ten, but about one magnetic run in fifty ended in another state."}, "notes": ["A learned potential took the relaxation's first steps, and DFT finished it. No distortion of lower symmetry was looked for, except any that an order of spins or orbitals brings, so the crystal may be unstable against one.", "The hull is built from a list of measured and predicted phases of these elements, in the same method. Most of those were relaxed by a learned potential and then loosely by DFT, which in a few left the potential's cell as it was.", "In our tests the cohesive energies of 22 transition metals missed by 0.4 eV per atom on average, and a compound carries its elements' errors in proportion.", "The states at the Fermi level are averaged over about 0.1 eV.", "A label such as Mg1 counts that element's sites, in the structure's order.", "The formation energy is relative to hcp Sc (ferromagnetic in r²SCAN, unlike the real metal; the moments lower that metal by about 40 meV per Sc atom), hcp Mg and hcp Zn.", "Our list of phases has no other structure of this formula, so none was compared.", "The relaxed crystal is itself among the listed phases, one from the Materials Project."], "values": {"formation_energy_eV_per_atom": -0.232, "energy_above_hull_meV_per_atom": 0, "cohesive_energy_eV_per_atom": 1.98, "band_gap_eV": 0.0, "states_at_fermi_level_per_eV_per_atom": 0.31, "unenhanced_sommerfeld_coefficient_mJ_per_K2_per_mol_of_atoms": 0.73, "density_g_per_cm3": 5.5, "volume_Å3_per_atom": 16.13, "magnetic_order": "none", "dimensions_of_bonding": 3, "is_polar": true, "nearest_neighbours_Å": {"Zn–Zn": 2.52, "Mg–Zn": 2.99, "Sc–Zn": 2.99}, "neighbours": {"Sc": "12 Zn (3 at 2.99, 3 at 3.01 and 6 at 3.03 Å) and 4 Mg at 3.15 Å", "Mg1": "12 Zn (6 at 3.00, 3 at 3.03 and 3 at 3.05 Å), 1 Sc at 3.15 Å and 3 Mg at 3.16 Å", "Mg2": "12 Zn (3 at 2.99, 3 at 3.01 and 6 at 3.03 Å) and 4 Mg (3 at 3.16 and 1 at 3.17 Å)", "Mg3": "12 Zn (6 at 3.01, 3 at 3.02 and 3 at 3.04 Å), 3 Sc at 3.15 Å and 1 Mg at 3.17 Å", "Zn1": "6 Zn (3 at 2.57 and 3 at 2.62 Å) and 6 Mg (3 at 3.01 and 3 at 3.03 Å) [icosahedron]", "Zn2": "6 Zn (3 at 2.59 and 3 at 2.61 Å), 3 Sc at 3.01 Å and 3 Mg at 3.02 Å [icosahedron]", "Zn3": "6 Zn at 2.53 to 2.62 Å, 4 Mg (1 at 2.99, 2 at 3.00 and 1 at 3.04 Å) and 2 Sc at 3.03 Å [icosahedron]", "Zn4": "6 Zn at 2.52 to 2.62 Å, 1 Sc at 2.99 Å and 5 Mg (2 at 3.01, 2 at 3.03 and 1 at 3.05 Å) [icosahedron]"}, "lowest_mixture_of_other_formulas": [{"formula": "MgZn2", "space_group": "P6_3/mmc", "share_of_atoms": 0.5, "formation_energy_eV_per_atom": -0.165, "structure_is_from": "the Materials Project"}, {"formula": "ScMgZn4", "space_group": "P6/mmm", "share_of_atoms": 0.5, "formation_energy_eV_per_atom": -0.295, "structure_is_by_analogy": true}], "energy_above_that_mixture_meV_per_atom": -2}, "structure": {"cell": {"a": 5.145, "c": 8.444}, "sites": [["Sc", "1a", 0, 0, 0], ["Mg", "1a", 0, 0, 0.3729], ["Mg", "1b", "1/3", "2/3", 0.4994], ["Mg", "1b", "1/3", "2/3", 0.8748], ["Zn", "1c", "2/3", "1/3", 0.4445], ["Zn", "1c", "2/3", "1/3", 0.9413], ["Zn", "3d", 0.4975, 0.5025, 0.1906], ["Zn", "3d", 0.8367, 0.1633, 0.6901]], "relaxed_in": "r²SCAN", "before_relaxation": {"source": "a calculated one from the Materials Project", "space_group": "P3m1", "cell": {"a": 5.156, "c": 8.436}, "sites": [["Sc", "1a", 0, 0, 0], ["Mg", "1a", 0, 0, 0.3742], ["Mg", "1b", "1/3", "2/3", 0.5031], ["Mg", "1b", "1/3", "2/3", 0.8781], ["Zn", "1c", "2/3", "1/3", 0.4467], ["Zn", "1c", "2/3", "1/3", 0.942], ["Zn", "3d", 0.4974, 0.5026, 0.1917], ["Zn", "3d", 0.8371, 0.1629, 0.6918]]}}, "notes_on_the_results": {"notes": ["No lower state came from starting with parallel or opposed spins."]}, "run_times": {"relaxation_and_ground_state": ["The learned potential PET-MAD, first guess at the structure, which DFT may not use (12 atoms): 16 s on 4 vCPUs (AMD EPYC).", "r²SCAN single point, 7 runs (12 atoms): from 13 s (240 k-points, light settings) to 29 s (576 k-points) on 4 vCPUs (AMD EPYC), summing to 2.2 min.", "r²SCAN single point, 3 runs (24 atoms, spin-polarised, light settings): from 15 s (144 k-points) to 27 s (120 k-points) on 16 vCPUs (AMD EPYC), summing to 68 s.", "r²SCAN relaxation (12 atoms, 243 k-points, 4 steps): 10 s on 16 vCPUs (AMD EPYC).", "r²SCAN single point with band energies (12 atoms, 288 k-points, bands at 173 k-points): 15 s on 16 vCPUs (AMD EPYC).", "Together these used 35 vCPU-minutes."]}}